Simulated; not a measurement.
{"formula": "BaCr2(SeO3)4", "space_group": "P-1", "property": "effective masses", "method": {"name": "r²SCAN+U without spin–orbit coupling or phonons, as the bare bands' conductivity masses, averaged over each edge's carriers at 300 K", "program": "The DFT code and BoltzTraP2 26.3.1"}, "notes": ["A carrier's mass is the harmonic mean over directions.", "The distance to the next band is the least at one k-point, among the states within 0.1 eV of the edge.", "The moments are held in their order, which a real crystal may have lost at 300 K. Another order, even of nearly the same energy, can halve or double a heavy mass.", "These masses can depend strongly on the U, and with the same U two codes differed by a quarter in one of our tests. Real carriers in such a crystal may hop as small polarons, which are left out.", "The remaining notes are on the crystal's structure and ground state.", "In our tests on oxides, the gap in r²SCAN with a U missed measured ones by 0.5 eV on average, and was about as often too wide as too narrow.", "r²SCAN+U can choose the wrong magnetic order, or give one to a crystal that really has none."], "caution": "Some of these results are doubtful; see the notes after them.", "structure": {"cell": {"a": 5.223, "b": 6.826, "c": 7.732, "alpha": 85.4, "beta": 90.07, "gamma": 85.8}, "sites": [["Ba", "1a", 0, 0, 0], ["Cr", "1b", 0, 0, 0.5], ["Cr", "1e", 0.5, 0.5, 0], ["Se", "2i", 0.0074, 0.449, 0.2567], ["Se", "2i", 0.4812, 0.2076, 0.6691], ["O", "2i", 0.0262, 0.7119, 0.569], ["O", "2i", 0.1708, 0.6404, 0.9046], ["O", "2i", 0.2363, 0.9339, 0.31], ["O", "2i", 0.2741, 0.0274, 0.6701], ["O", "2i", 0.3124, 0.3809, 0.1982], ["O", "2i", 0.4464, 0.2519, 0.8842]], "relaxed_in": "r²SCAN+U (U = 1 eV on Cr)", "starting_structure": "a guess, made by putting other elements into another crystal's structure, and relaxing or resizing it with learned potentials"}, "values": {"electron_mass_mₑ": 2.2, "electron_masses_by_direction_mₑ": {"at 12° from [1−1−1]": 1.3, "at 14° from [11−1]": 2.4, "at 24° from [1−11]": 5.4}, "electron_density_of_states_mass_mₑ": 2.1, "effective_density_of_conduction_states_at_300_K_per_cm3": 7.5e+19, "distance_to_the_next_conduction_band_of_its_spin_eV": 0.14, "hole_mass_mₑ": 7.8, "hole_masses_by_direction_mₑ": {"at 3° from b": 4.3, "at 9° from [10−1]": 8.5, "at 14° from [101]": 27}, "hole_density_of_states_mass_mₑ": 5.5, "effective_density_of_valence_states_at_300_K_per_cm3": 3.3e+20, "distance_to_the_next_valence_band_of_its_spin_eV": 0.01}, "ground_state": {"method": "r²SCAN+U", "program": "dft", "energy_above_hull_meV_per_atom": 0, "magnetic_order": "antiferromagnetic"}, "notes_on_the_results": {"notes": ["The magnetic cell is twice as large as the crystal's primitive cell. That folds the bands, so the next band can be the same one, brought from another wavevector."], "on_the_method": {"known_error": "We have no test on magnets or on bands as narrow as its holes', whose masses depend strongly on the functional and the U, and whose real carriers often hop as small polarons."}}, "run_times": {"this_property": ["r²SCAN+U single point with band energies, 5 runs (38 atoms, 72 k-points, spin-polarised): from 67 s (bands at 50 k-points) to 3.7 min (bands at 320 k-points) on 16 vCPUs (AMD EPYC), summing to 14 min.", "BoltzTraP2, band interpolation and Boltzmann transport (38 atoms, 18 bands, 528 irreducible k-points): 9 s on 4 vCPUs (AMD EPYC).", "Together these used 3.8 vCPU-hours."]}}